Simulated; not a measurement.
{"property": "hyperfine couplings of a paramagnetic defect, as ESR and ENDOR would see them", "host": "Hf₀.₅Zr₀.₅O₂ in hafnia's polar orthorhombic form, with Hf and Zr in alternate (001) planes", "formula": "HfZrO4", "defect": "Sr on a site of Hf", "symbol": "Sr_Hf", "charge": -1, "spin_S": "1/2", "method": "Every coupling is calculated by DFT, and not measured, in the plane-wave PAW program VASP 6.6.1 (a patched build), with the tensors as in Szász, Hornos, Marsman and Gali (Phys. Rev. B 88, 075202). Each is under its method's name: the screened hybrid HSE06; DD-PBE0, an unscreened hybrid with a share of 1/ε∞ = 0.205 of exact exchange (with ε∞ from r²SCAN in our DFT code); the meta-GGA r²SCAN; or the GGA PBEsol. With less exact exchange a trapped carrier tends to spread further. The cell has 144 sites, on r²SCAN's lattice from our DFT code, with the Γ point alone, a cutoff of 400 eV and the PAW files Hf_sv, O, Sr_sv_GW and Zr_sv_GW. The starting structure and the spin came from an earlier search over sites, shapes and spins, in r²SCAN and HSE06 in our DFT code. HSE06 relaxed it at that spin, aiming at forces under 0.05 eV/Å. Each method was then made self-consistent at that one structure and spin, from HSE06's orbitals. The contact term includes VASP's perturbative term for the core's polarisation at O, which VASP finds with a GGA's potential in every method. It leaves out the frozen core's polarisation at Hf, Sr and Zr. No quadrupole coupling is given for Hf, as the field gradient there depends too much on the PAW file or on spin–orbit coupling. The calculation is scalar-relativistic, with no spin–orbit coupling, and so has no g shift and no orbital term. It has no vibrations either. Nuclear spins, moments and abundances are from EasySpin's table, after Stone (IAEA INDC(NDS)-0658 and 0650).", "lab_check": "For nuclei other than transition-metal guests' own, the method passed its check against 73 measured couplings of 45 centres: HSE06's median error in a coupling's size was 7%, with 65 within 30%. DD-PBE0's was 7%, r²SCAN's 10% and PBEsol's 19%. HSE06's median error in 16 measured quadrupole couplings' sizes was 8%, and 58 of 71 centres had the point group of their source's model. Signs weren't checked, and many of the measured values were read from abstracts or from others' tables. Another 8 measured centres have no finished calculation.", "known_error": "In tests in HSE06 on a few centres, the largest coupling of the atom with the most spin changed by up to 7% in a cell twice as large (5 centres, in SiC, AlN, Si₃N₄ and HfO₂), by up to 3% with a higher cutoff and finer grids (9 centres), and by under 1% when relaxed further (10). In the first two of those tests, weaker couplings changed by up to 11% and 6%. All of those were at the Γ point. For five more centres in smaller cells of InGaZnO₄, In₂O₃ and ZnO, three of them at a mean-value point, the higher cutoff and finer grids changed none by over 4%. In narrower gaps the spin reaches further, and the errors are larger: for Se⁺ in Si, in PBEsol, 512 sites on a mesh changed the nearest Si's coupling by about 20%, and a weaker one by over a factor of two. Each PAW file was tested on a few small radicals or free ions, against all-electron X2C in PySCF in the same functional, with the coupling's operator by our own code. Each isotope below has VASP's error in a for the worst test with s-like spin, and for the worst with pure p or d spin, whose a comes from polarisation alone, where there was such a test. Those errors are percentages of the all-electron HSE06 value, and a positive one lies on the side away from zero. With p or d spin, much of r²SCAN's and PBEsol's difference from HSE06 in a is this error in the core's treatment, so b and the atoms' spins compare the functionals more fairly. The field gradients weren't tested in that way. Quadrupole couplings of B, Zn, Ga, Ge and In may be somewhat off. Searching 61 defects again, with three times the random moves, found a lower state at 7 of their 183 stable charges (4%).", "definitions": "Couplings are for H = S·A·I, with the state's whole spin S, and include the sign of the isotope's magnetic moment. The isotropic part a is the contact term. The axial part b is half of the dipolar principal value of largest size, so an axial tensor has a + 2b along its axis and a − b across it. At g = 2, 28.0 MHz splits a line by 1 mT. Vzz is the electric field gradient's principal value of largest size, and η is |Vxx − Vyy|/|Vzz|. In the methods other than HSE06, b and Vzz are from the principal values whose axes lie nearest to HSE06's. An atom's spin is the net spin, in electrons, of all the space that is nearer to it than to any other atom, so a vacancy's is shared among its neighbours. The parts by angular momentum are those within its PAW sphere, which misses much of a diffuse orbital and can take in some of a neighbour's. Places are in Å from the defect's middle. They and the axes are in the Cartesian frame of the primitive cell below. A small v is a vacancy.", "notes": ["In the search this charge was never the lowest, at any Fermi level in the gap, so it would be seen only out of equilibrium, as after light or irradiation.", "A small a of Zr is rough, and wasn't used in finding the point group. The couplings were calculated with VASP's fine grid doubled. "], "structure_in_HSE06": {"in_words": "One Sr lies on a 7-fold site of Hf, with 8 O at 2.32 to 3.06 Å.", "atoms_as_element_x_y_z_spin": ["Sr 0.00 0.00 0.00 0.02", "O -1.44 -1.22 1.35 0.00", "O -0.85 2.03 -0.79 0.60", "O 1.95 1.03 -0.90 0.00", "O 0.67 0.93 2.12 0.00", "O -1.62 -1.23 -1.37 0.00", "O 1.28 -1.60 -1.37 0.00", "O 1.39 -1.54 1.33 0.01", "O -1.49 3.95 -1.25 0.36"]}, "spin_on_all_atoms_by_element": {"HSE06": {"Hf": -0.02, "O": 1.0, "Sr": 0.02, "Zr": -0.01}, "DD-PBE0": {"Hf": -0.02, "O": 1.0, "Sr": 0.02, "Zr": -0.01}, "r²SCAN": {"Hf": -0.02, "O": 1.0, "Sr": 0.02, "Zr": -0.01}, "PBEsol": {"Hf": -0.01, "O": 0.99, "Sr": 0.02, "Zr": 0.0}}, "isotopes": {"⁸⁷Sr": {"I": "9/2", "γ/2π_MHz/T": -1.851, "Q_barn": 0.305, "natural_abundance_percent": 7.0, "tests_on_radicals": {"with s-like spin": {"all_electron_a_in_HSE06_MHz": -405, "VASP's_error_percent": {"HSE06": -2, "r²SCAN": 24, "PBEsol": -1}}, "VASP's_error_in_b_in_HSE06_percent": 8}}, "¹⁷O": {"I": "5/2", "γ/2π_MHz/T": -5.774, "Q_barn": -0.0256, "natural_abundance_percent": 0.038, "tests_on_radicals": {"with s-like spin": {"all_electron_a_in_HSE06_MHz": -275, "VASP's_error_percent": {"HSE06": 3, "r²SCAN": 15, "PBEsol": 6}}, "with pure p spin": {"all_electron_a_in_HSE06_MHz": -58.8, "VASP's_error_percent": {"HSE06": 5, "r²SCAN": 69, "PBEsol": 19}}, "VASP's_error_in_b_in_HSE06_percent": 2}}, "¹⁷⁷Hf": {"I": "7/2", "γ/2π_MHz/T": 1.728, "Q_barn": 3.37, "natural_abundance_percent": 18.6, "tests_on_radicals": {"with pure d spin": "none", "with s-like spin": {"all_electron_a_in_HSE06_MHz": 511, "VASP's_error_percent": {"HSE06": 10, "r²SCAN": 10, "PBEsol": 12}}, "VASP's_error_in_b_in_HSE06_percent": -7}}, "⁹¹Zr": {"I": "5/2", "γ/2π_MHz/T": -3.975, "Q_barn": -0.176, "natural_abundance_percent": 11.22, "tests_on_radicals": {"with pure d spin": {"all_electron_a_in_HSE06_MHz": 241, "VASP's_error_percent": {"HSE06": 16, "r²SCAN": 58}}, "with s-like spin": {"all_electron_a_in_HSE06_MHz": -255, "VASP's_error_percent": {"HSE06": -12, "r²SCAN": -9, "PBEsol": -10}}, "VASP's_error_in_b_in_HSE06_percent": 0}}}, "about_the_shells": "No symmetry was imposed on the runs. The approximate point group has those of the crystal's operations that keep the nearby atoms within 0.07 Å (0.2 Å in a flexible network, if its bonds match), and the main spins and their couplings within 15%, in HSE06 or on a mesh if one was run. Spins and tensors are averaged over it, since the supercell and its k-point often have less symmetry than the defect. Where they split like nuclei by more than that, the group found is too low. A shell is the nuclei of one element that lie about as far from the defect's middle and whose principal values match within about 5% of the largest, by symmetry or by chance. Its values are their mean, and its place, neighbours and axis are those of one of them. Only the defect's own atoms, those with the most spin and the most strongly coupled are given, and none that lies nearly as close to the defect's image in the next cell. The values are for one frozen structure, whose spin can be gathered on fewer atoms than ESR finds. A real centre that hops or tunnels between like distortions shows their average, and one on another of the host's sites may differ.", "approximate_point_group": "C1", "shells": [{"nucleus": "⁸⁷Sr", "count": 1, "role": "the defect's own", "place_Å": "0.00 0.00 0.00", "from_the_nearest_atom_with_the_most_spin_Å": 2.34, "neighbours": "8 O at 2.32 to 3.06 Å", "spin_on_each_atom": {"HSE06": 0.021, "DD-PBE0": 0.021, "r²SCAN": 0.021, "PBEsol": 0.021}, "spin_in_its_sphere_in_HSE06": {"s": 0.008, "p": 0.013, "d": 0.013, "f": 0.003}, "isotropic_a_MHz": {"HSE06": -18.9, "DD-PBE0": -18.5, "r²SCAN": -23.9, "PBEsol": -13.9}, "axial_b_MHz": {"HSE06": -6.83, "DD-PBE0": -6.82, "r²SCAN": -6.91, "PBEsol": -6.79}, "principal_values_in_HSE06_MHz": [-32.6, -12.1, -12.1], "axis_of_b_in_HSE06": "-0.41 0.83 -0.37", "quadrupole_coupling_eQVzz/h_MHz": {"HSE06": -57.2, "DD-PBE0": -56.8, "r²SCAN": -57.2, "PBEsol": -53.8}, "η_in_HSE06": 0.69}, {"nucleus": "¹⁷O", "count": 1, "role": "the one with the most spin in HSE06", "place_Å": "-0.85 2.03 -0.79", "neighbours": "1 Hf at 2.08 Å, 1 O at 2.08 Å, 1 Zr at 2.10 Å and 1 Sr at 2.34 Å", "spin_on_each_atom": {"HSE06": 0.599, "DD-PBE0": 0.586, "r²SCAN": 0.56, "PBEsol": 0.498}, "spin_in_its_sphere_in_HSE06": {"s": 0.011, "p": 0.512}, "isotropic_a_MHz": {"HSE06": -54.8, "DD-PBE0": -50.4, "r²SCAN": -84.6, "PBEsol": -35.1}, "core's_part_of_a_in_HSE06_MHz": 83.0, "axial_b_MHz": {"HSE06": -96.7, "DD-PBE0": -94.7, "r²SCAN": -91.0, "PBEsol": -78.4}, "principal_values_in_HSE06_MHz": [-248, 42.5, 41.4], "axis_of_b_in_HSE06": "-0.20 0.96 -0.19", "quadrupole_coupling_eQVzz/h_MHz": {"HSE06": -10.0, "DD-PBE0": -9.76, "r²SCAN": -9.05, "PBEsol": -7.59}, "η_in_HSE06": 0.38}, {"nucleus": "¹⁷O", "count": 1, "place_Å": "-1.49 3.95 -1.25", "from_the_nearest_atom_with_the_most_spin_Å": 2.08, "neighbours": "1 O at 2.08 Å, 2 Zr at 2.19 to 2.35 Å and 2 Hf at 2.20 to 2.25 Å", "spin_on_each_atom": {"HSE06": 0.355, "DD-PBE0": 0.358, "r²SCAN": 0.353, "PBEsol": 0.343}, "spin_in_its_sphere_in_HSE06": {"s": 0.011, "p": 0.307}, "isotropic_a_MHz": {"HSE06": -75.3, "DD-PBE0": -70.8, "r²SCAN": -87.5, "PBEsol": -51.8}, "core's_part_of_a_in_HSE06_MHz": 50.2, "axial_b_MHz": {"HSE06": -58.7, "DD-PBE0": -59.0, "r²SCAN": -58.3, "PBEsol": -54.5}, "principal_values_in_HSE06_MHz": [-193, -16.8, -16.4], "axis_of_b_in_HSE06": "-0.34 0.93 -0.14", "quadrupole_coupling_eQVzz/h_MHz": {"HSE06": -5.44, "DD-PBE0": -5.49, "r²SCAN": -5.32, "PBEsol": -4.98}, "η_in_HSE06": 0.3}, {"nucleus": "¹⁷⁷Hf", "count": 1, "place_Å": "-2.66 2.62 0.05", "from_the_nearest_atom_with_the_most_spin_Å": 2.08, "neighbours": "7 O at 2.03 to 2.26 Å", "spin_on_each_atom": {"HSE06": -0.014, "DD-PBE0": -0.013, "r²SCAN": -0.013, "PBEsol": -0.009}, "spin_in_its_sphere_in_HSE06": {"s": -0.001, "p": -0.001, "d": -0.013}, "isotropic_a_MHz": {"HSE06": -25.7, "DD-PBE0": -24.4, "r²SCAN": -22.8, "PBEsol": -18.3}, "axial_b_MHz": {"HSE06": -0.81, "DD-PBE0": -0.79, "r²SCAN": -0.79, "PBEsol": -0.73}, "principal_values_in_HSE06_MHz": [-27.4, -25.7, -24.1]}, {"nucleus": "⁹¹Zr", "count": 1, "place_Å": "-2.91 4.97 -2.57", "from_the_nearest_atom_with_the_most_spin_Å": 4.01, "neighbours": "7 O at 2.03 to 2.29 Å", "spin_on_each_atom": {"HSE06": 0.009, "DD-PBE0": 0.009, "r²SCAN": 0.009, "PBEsol": 0.01}, "spin_in_its_sphere_in_HSE06": {"s": 0.002, "p": 0.003, "d": 0.003}, "isotropic_a_MHz": {"HSE06": -16.2, "DD-PBE0": -15.8, "r²SCAN": -14.3, "PBEsol": -11.2}, "axial_b_MHz": {"HSE06": -5.23, "DD-PBE0": -5.38, "r²SCAN": -5.61, "PBEsol": -5.97}, "principal_values_in_HSE06_MHz": [-26.7, -11.1, -10.9], "axis_of_b_in_HSE06": "0.77 -0.26 0.59", "quadrupole_coupling_eQVzz/h_MHz": {"HSE06": 23.7, "DD-PBE0": 23.8, "r²SCAN": 23.2, "PBEsol": 23.5}, "η_in_HSE06": 0.51}, {"nucleus": "⁹¹Zr", "count": 1, "place_Å": "-0.18 2.63 -2.69", "from_the_nearest_atom_with_the_most_spin_Å": 2.1, "neighbours": "7 O at 2.01 to 2.35 Å", "spin_on_each_atom": {"HSE06": -0.013, "DD-PBE0": -0.012, "r²SCAN": -0.011, "PBEsol": -0.008}, "spin_in_its_sphere_in_HSE06": {"s": -0.003, "p": -0.001, "d": -0.01}, "isotropic_a_MHz": {"HSE06": 14.8, "DD-PBE0": 13.6, "r²SCAN": 12.1, "PBEsol": 9.81}, "axial_b_MHz": {"HSE06": 0.89, "DD-PBE0": 0.84, "r²SCAN": 0.77, "PBEsol": 0.62}, "principal_values_in_HSE06_MHz": [16.6, 14.4, 13.4], "axis_of_b_in_HSE06": "0.77 -0.48 -0.42", "quadrupole_coupling_eQVzz/h_MHz": {"HSE06": -13.8, "DD-PBE0": -13.6, "r²SCAN": -13.4, "PBEsol": -12.5}, "η_in_HSE06": 0.86}, {"nucleus": "¹⁷O", "count": 1, "place_Å": "-0.80 6.59 -0.74", "from_the_nearest_atom_with_the_most_spin_Å": 4.56, "neighbours": "2 Hf at 2.04 to 2.14 Å and 1 Zr at 2.16 Å", "spin_on_each_atom": {"HSE06": 0.015, "DD-PBE0": 0.017, "r²SCAN": 0.023, "PBEsol": 0.033}, "spin_in_its_sphere_in_HSE06": {"p": 0.013}, "isotropic_a_MHz": {"HSE06": -2.63, "DD-PBE0": -2.58, "r²SCAN": -4.06, "PBEsol": -2.13}, "core's_part_of_a_in_HSE06_MHz": 2.2, "axial_b_MHz": {"HSE06": -2.72, "DD-PBE0": -2.98, "r²SCAN": -3.99, "PBEsol": -5.29}, "principal_values_in_HSE06_MHz": [-8.07, 0.13, 0.04], "axis_of_b_in_HSE06": "0.42 0.82 0.40", "quadrupole_coupling_eQVzz/h_MHz": {"HSE06": 1.56, "DD-PBE0": 1.49, "r²SCAN": 1.32, "PBEsol": 1.11}, "η_in_HSE06": 0.55}, {"nucleus": "¹⁷⁷Hf", "count": 1, "place_Å": "0.11 4.92 -0.01", "from_the_nearest_atom_with_the_most_spin_Å": 3.15, "neighbours": "7 O at 2.04 to 2.25 Å", "spin_on_each_atom": {"HSE06": -0.004, "DD-PBE0": -0.004, "r²SCAN": -0.004, "PBEsol": -0.004}, "spin_in_its_sphere_in_HSE06": {"d": -0.004}, "isotropic_a_MHz": {"HSE06": -6.11, "DD-PBE0": -6.01, "r²SCAN": -6.63, "PBEsol": -6.23}, "axial_b_MHz": {"HSE06": -0.26, "DD-PBE0": -0.26, "r²SCAN": -0.29, "PBEsol": -0.24}, "principal_values_in_HSE06_MHz": [-6.63, -5.88, -5.81], "axis_of_b_in_HSE06": "0.66 0.27 0.70"}], "agreement_between_methods": {"about": "Each is against HSE06. The overlap is 1 − Σ|s − s′|/Σ(|s| + |s′|) over all atoms, and is 1 where their spins are the same. The counts and the mean are over the shells above that have a principal value of 5 MHz or more in HSE06, and the mean is of the changes' sizes, in the principal value whose axis lies nearest to that of HSE06's largest. DD-PBE0 has nearly HSE06's share of exact exchange in this host, so their agreement is little test.", "DD-PBE0": {"overlap_of_the_atoms'_spins": 0.99, "shells_with_the_same_sign_of_a": "8 of 8", "same_strongest_shell": true, "mean_change_in_the_largest_principal_value_percent": 3}, "r²SCAN": {"overlap_of_the_atoms'_spins": 0.96, "shells_with_the_same_sign_of_a": "8 of 8", "same_strongest_shell": true, "mean_change_in_the_largest_principal_value_percent": 15}, "PBEsol": {"overlap_of_the_atoms'_spins": 0.89, "shells_with_the_same_sign_of_a": "8 of 8", "same_strongest_shell": true, "mean_change_in_the_largest_principal_value_percent": 23}}, "host_crystal": {"space_group": "Pc", "primitive_cell_Å": ["0.0000 5.0511 0.0000", "-0.0077 0.0000 5.0781", "5.2654 0.0000 -0.0080"], "supercell_matrix": [[-2, 1, -1], [1, -2, -1], [-1, -2, 1]], "nearest_image_Å": 12.5}, "run_times": ["a rough start in PBEsol or PBEsol+U, an HSE06 relaxation, and the couplings in HSE06 and then in the three other methods, in VASP (144 atoms): 7,624 s on 16 vCPUs (AMD EPYC)."]}